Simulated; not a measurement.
{"formula": "CrBr3", "space_group": "R-3", "property": "the optical frequencies, with the atoms that move in each", "method": {"name": "lattice dynamics at Γ, starting from the crystal as relaxed in SCAN", "program": "VASP 6.6.1", "run_in": "SCAN", "as_run": ["VASP calculated the vibrations at Γ from displacements in SCAN, for the relaxed crystal, in its magnetic order."], "in_general": "The harmonic frequencies at the zone centre of the primitive cell are calculated in the ground state's own method and magnetic order, for a metal or an insulator. They leave out the longitudinal shift, anharmonicity and the rest of the zone, so they can't show that a crystal is stable. Against 15 or more crystals' measurements, r²SCAN's and HSE06's highest frequency was typically 2 or 3% off, more if soft. Our DFT code gives the force constants, or VASP the forces on displaced atoms, from which our own scripts take them. The scripts impose the crystal's symmetry and the acoustic sum rule, and find the modes.", "caveats": ["It is sometimes given in P3, a subgroup of this structure's R-3."]}, "notes": ["VASP calculated the vibrations at Γ from displacements in SCAN, for the relaxed crystal, in its magnetic order."], "structure": {"cell": {"a": 6.368, "c": 18.954}, "sites": [["Cr", "6c", 0, 0, 0.1665], ["Br", "18f", -0.0218, 0.3121, 0.0911]], "relaxed_in": "SCAN", "starting_structure": "a measured one from the Crystallography Open Database"}, "values": {"lowest_optical_vibration_at_Γ_in_cm⁻¹": 72, "highest_vibration_at_Γ_without_the_longitudinal_shift_in_cm⁻¹": 306}, "notes_on_the_results": {"notes": ["Optical vibrations at Γ in cm⁻¹, each with the element that has the largest share of its kinetic energy: 72 (×2, 100% Br), 82 (97% Br), 103 (100% Br), 110 (×2, 96% Br), 121 (77% Br), 141 (×2, 91% Br), 148 (×2, 94% Br), 155 (×2, 100% Br), 179 (100% Br), 181 (100% Br), 230 (77% Cr), 247 (×2, 78% Cr), 271 (×2, 85% Cr), 306 (80% Cr). In a polar crystal these are the transverse frequencies.", "Each element's frequency in cm⁻¹, if one of its atoms moved in every primitive cell, all in step, with the other atoms held, as a root mean square over sites and directions: Cr 240 and Br 136. The root mean square of all the frequencies at Γ, with the three acoustic ones as zero, is 168 cm⁻¹."]}, "run_times": {"this_calculation": ["VASP, SCAN forces in one displaced cell for Γ phonons, 8 runs (8 atoms, 81 k-points, spin-polarised): 4.5 to 17 min each on 16 vCPUs, summing to 57 min."]}}